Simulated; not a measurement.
{"formula": "Ca2CrMoO6", "space_group": "P2_1/c", "property": "magnetic ground state among collinear orders", "method": {"name": "r²SCAN+U (U = 1 eV on Cr and 2.7 eV on Mo)", "program": "dft", "known_error": "On oxides and halides with a U in our tests, it told rightly whether a magnet has a net moment or is an antiferromagnet in 158 of 184, missed measured ordered moments by 0.3 μB on average, and gave an order to 10 of 11 that really have none. Its competing phases and elements may have used any of our builds. Put on one zero, their energies agreed within 0.13 meV per atom in nine of ten, but about one magnetic run in fifty ended in another state."}, "notes": ["The moments are spins alone, and a site's is that within a sphere whose radius is about 0.4 of its atom's shortest bond. That holds only a third to three quarters of a 4d or 5d ion's spin.", "A label such as O3 counts that element's sites, in the structure's order.", "The gap in r²SCAN+U may be too narrow, but a U on Mo or W can also open a gap in a crystal that is really a metal."], "caution": "Some of these results are doubtful; see the notes after them.", "structure": {"cell": {"a": 5.396, "b": 5.543, "c": 9.267, "beta": 125.45}, "sites": [["Ca", "4e", 0.2342, 0.0482, 0.7493], ["Cr", "2a", 0, 0, 0], ["Mo", "2d", 0.5, 0, 0.5], ["O", "4e", 0.16, 0.2082, 0.4565], ["O", "4e", 0.2485, 0.7067, 0.4556], ["O", "4e", 0.3369, 0.0205, 0.2547]], "relaxed_in": "r²SCAN+U (U = 1 eV on Cr and 2.7 eV on Mo)", "starting_structure": "a calculated one from the Alexandria database"}, "values": {"magnetic_order": "antiferromagnetic", "kind_of_order_is_decided_in_this_method": true, "net_moment_μB_per_formula_unit": 0.0, "site_moments_μB": {"Cr": [2.34, -2.34], "Mo": [0.51, -0.51], "O3": [0.03, -0.03]}, "list_of_orders_from_another_structure_or_filling": [{"order": "spins opposed in half of the Cr–Mo pairs at 3.84 Å, all at 3.85 Å and all of the Cr–Cr pairs at 5.35 Å", "energy_meV_per_magnetic_atom": -16.6}, {"order": "spins opposed in half of the Cr–Mo pairs at 3.84 Å, all at 3.85 Å and none of the Cr–Cr pairs at 5.35 Å", "energy_meV_per_magnetic_atom": -14.1}, {"order": "Cr opposed to Mo (spins opposed in all of the Cr–Mo pairs at 3.84 Å, all at 3.85 Å and none of the Cr–Cr pairs at 5.35 Å)", "energy_meV_per_magnetic_atom": -13.4}, {"order": "an order that has the ground state's share of opposed spins among its nearest pairs (spins opposed in all of the Cr–Mo pairs at 3.84 Å, none at 3.85 Å and none of the Cr–Cr pairs at 5.35 Å)", "energy_meV_per_magnetic_atom": -6.7}, {"order": "parallel spins", "energy_meV_per_magnetic_atom": 0}]}, "ground_state": {"method": "r²SCAN+U", "program": "dft", "energy_above_hull_meV_per_atom": 4}, "notes_on_the_results": {"notes": ["By their coarse meshes of k-points, the list's energies can be several meV off.", "The runs in the list of orders may have had another structure, spin state or filling of the orbitals than the ground state, so their energies needn't measure the coupling of its spins.", "Spins are parallel out to 3.77 Å, and opposed in all of the Cr–Mo pairs at 3.87 Å and in 4/5 of the Cr–Cr pairs at 5.40 Å. The spins form alternating (010) layers, 2.8 Å apart. The pairs that O bridges at over 140° are Cr–O–Mo at 3.77 Å (153°), all parallel; and Cr–O–Mo at 3.87 Å (152 to 153°), all opposed.", "This is the lowest state found from 15 collinear starts and from another calculation's result. The list's distances and energies, per Cr or Mo atom, are from rougher runs with fewer k-points, on the structure relaxed from parallel spins. With the two compared states relaxed and with the full k-points, this state lies 27 meV per Cr or Mo atom below parallel spins. The two may differ in their structure, moments or orbitals as well as their order, so that needn't be a coupling of the spins, and the lead may be smaller. The list leaves out further states.", "The electrons with a U may settle in several states, and this is the lowest that a search found in this cell.", "The search for the ground state also went on from the structure and moments of another calculation of this crystal, which had ended lower than its usual starts, and whose times aren't counted here. That calculation began from its own structure, in space group P2_1/c, which may have been a measured one."]}}